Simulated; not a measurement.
{"formula": "C28H18N6", "space_group": "P-1", "property": "relaxed structure and formation energy", "method": {"name": "r²SCAN+rVV10", "program": "dft", "known_error": "On molecular and organic crystals with hydrogen in our tests, none with a Hubbard U, it put 14 formation energies 0.1 eV per atom below their measured enthalpies, and made volumes 5% too small, on average. Its competing phases and elements may have used any of our builds. Put on one zero, their energies agreed within 0.13 meV per atom in nine of ten, but about one magnetic run in fifty ended in another state."}, "notes": ["The hull is built from a list of measured and predicted phases of these elements, in the same method. Most of those were relaxed by a learned potential and then loosely by DFT, which in a few left the potential's cell as it was.", "The formation energy leaves out zero-point energy, which matters with so much hydrogen, and in our tests those of compounds rich in N–H bonds lay 0.06 to 0.19 eV per atom below their measured enthalpies.", "The cohesive energy is relative to free atoms, and not to free molecules.", "An organic compound can lie far above the hull and still keep, since its bonds change only over high barriers.", "The groups are judged by their atoms' distances, and leave out bonds to metals.", "A label such as C1 counts that element's sites, in the structure's order.", "The formation energy is relative to graphite, H₂ molecules and N₂ molecules.", "Our list of phases has no other structure of this formula, so none was compared."], "caution": "Some of these results are doubtful; see the notes after them.", "values": {"formation_energy_eV_per_atom": 0.096, "energy_above_hull_meV_per_atom": 265, "cohesive_energy_eV_per_atom": 5.42, "band_gap_eV": 0.28, "gap_is_direct": true, "least_direct_gap_eV": 0.28, "density_g_per_cm3": 1.49, "volume_Å3_per_atom": 9.38, "magnetic_order": "none", "covalent_groups_of_non_metals_per_formula_unit": {"C14H10N2": 1, "C14H8N4": 1}, "dimensions_of_bonding": 0, "is_polar": false, "nearest_neighbours_Å": {"H–N": 1.02, "C–H": 1.08, "C–N": 1.16, "C–C": 1.36}, "neighbours": {"C1, C2, C5, C6 and C7": "1 H at 1.08 to 1.09 Å and 2 C at 1.36 to 1.43 Å (C–C–C 118 to 124°)", "C3, C8, C10 and C11": "3 C at 1.36 to 1.49 Å", "C4": "3 H at 1.09 Å and 1 C at 1.49 Å", "C9 and C14": "1 N at 1.37 to 1.38 Å and 2 C at 1.39 to 1.43 Å", "C12 and C13": "1 N at 1.16 Å and 1 C at 1.41 to 1.42 Å (N–C–C 176 to 178°)", "H1, H2, H3, H4, H5, H6, H7 and H8": "1 C at 1.08 to 1.09 Å", "H9": "1 N at 1.02 Å, facing 1 N at 2.15 Å (N–H···N 158°)", "N1": "1 H at 1.02 Å and 2 C at 1.37 and 1.38 Å (C–N–C 107°)", "N2 and N3": "1 C at 1.16 Å"}, "lowest_mixture_of_other_formulas": [{"formula": "C", "share_of_atoms": 0.538}, {"formula": "NH3", "space_group": "P2_13", "share_of_atoms": 0.462, "formation_energy_eV_per_atom": -0.365, "structure_is_from": "the Materials Project"}], "energy_above_that_mixture_meV_per_atom": 265}, "measured": ["The calculation began from the structure of COD 7225354 (Fujisue et al., RSC Adv., 2016, doi:10.1039/C6RA10606D).", "Measured: volume 10.11 Å³/atom (273 K, diffraction)."], "structure": {"cell": {"a": 6.874, "b": 8.441, "c": 9.574, "alpha": 91.5, "beta": 108.87, "gamma": 110.14}, "sites": [["C", "2i", 0.002, 0.4615, 0.2226], ["C", "2i", 0.0189, 0.388, 0.3539], ["C", "2i", 0.0243, 0.9448, 0.1428], ["C", "2i", 0.0407, 0.8838, 0.2894], ["C", "2i", 0.1321, 0.159, 0.9849], ["C", "2i", 0.1228, 0.776, 0.6475], ["C", "2i", 0.1547, 0.6283, 0.9131], ["C", "2i", 0.1647, 0.1117, 0.1306], ["C", "2i", 0.2782, 0.869, 0.784], ["C", "2i", 0.295, 0.796, 0.919], ["C", "2i", 0.3299, 0.2315, 0.2536], ["C", "2i", 0.3969, 0.2054, 0.4043], ["C", "2i", 0.4452, 0.3992, 0.2333], ["C", "2i", 0.4611, 0.9276, 0.033], ["H", "2i", 0.2001, 0.871, 0.3434], ["H", "2i", 0.0921, 0.2393, 0.726], ["H", "2i", 0.1156, 0.5902, 0.2296], ["H", "2i", 0.1443, 0.461, 0.4589], ["H", "2i", 0.1114, 0.8306, 0.5457], ["H", "2i", 0.1728, 0.571, 1.014], ["H", "2i", 0.0271, 0.9743, 0.3658], ["H", "2i", 0.2404, 0.2832, 0.9745], ["H", "2i", 0.446, 0.1153, 0.7391], ["N", "2i", 0.4289, 0.0354, 0.8156], ["N", "2i", 0.4623, 0.1931, 0.5299], ["N", "2i", 0.4644, 0.4624, 0.7827]], "relaxed_in": "r²SCAN+rVV10", "before_relaxation": {"source": "a measured one from the Crystallography Open Database", "space_group": "P-1", "cell": {"a": 7.045, "b": 8.806, "c": 9.768, "alpha": 90.91, "beta": 108.89, "gamma": 111.88}, "sites": [["C", "2i", 0.0015, 0.4446, 0.241], ["C", "2i", 0.0071, 0.3642, 0.362], ["C", "2i", 0.027, 0.9446, 0.1392], ["C", "2i", 0.0431, 0.8779, 0.2811], ["C", "2i", 0.1281, 0.1592, 0.985], ["C", "2i", 0.136, 0.7953, 0.65], ["C", "2i", 0.1471, 0.6361, 0.8957], ["C", "2i", 0.1616, 0.1077, 0.1293], ["C", "2i", 0.2834, 0.8783, 0.7859], ["C", "2i", 0.2929, 0.7997, 0.9119], ["C", "2i", 0.3246, 0.231, 0.247], ["C", "2i", 0.391, 0.2056, 0.397], ["C", "2i", 0.4402, 0.3931, 0.2268], ["C", "2i", 0.4591, 0.9285, 0.0287], ["H", "2i", 0.0752, 0.7814, 0.2776], ["H", "2i", 0.0935, 0.1513, 0.7038], ["H", "2i", 0.0988, 0.5539, 0.2522], ["H", "2i", 0.1104, 0.42, 0.4533], ["H", "2i", 0.1337, 0.8469, 0.5675], ["H", "2i", 0.1502, 0.5817, 0.9767], ["H", "2i", 0.1576, 0.9608, 0.3603], ["H", "2i", 0.2151, 0.2659, 0.9775], ["H", "2i", 0.463, 0.1097, 0.7639], ["N", "2i", 0.4374, 0.0406, 0.8236], ["N", "2i", 0.4508, 0.1933, 0.5193], ["N", "2i", 0.4725, 0.4731, 0.7863]]}}, "notes_on_the_results": {"notes": ["DFT reaches this structure both by itself and after a learned potential has taken the relaxation's first steps. No distortion of lower symmetry was looked for, except any that an order of spins or orbitals brings, so the crystal may be unstable against one.", "With a gap as narrow as this crystal's, r²SCAN+rVV10 can put the wrong valley lowest, as it does in Ge.", "Its volume ends 7% smaller than in the measured structure from which it began. The calculation leaves out thermal and zero-point expansion.", "The strongest bonds, judged by their lengths, form separate C₁₄H₁₀N₂ and C₁₄H₈N₄ groups, and the shortest contact between those is H–N at 2.15 Å. Between atoms other than H it is N–N at 3.11 Å.", "No moments survive from a start with parallel spins.", "The band gap is direct, at the zone-boundary point k = (0, 0.5, −0.5). The valence bands are as high at Γ, to within 0.01 eV. Here k is in the reciprocal axes of the conventional cell.", "In r²SCAN+rVV10, a gap as narrow as this crystal's is often half the real one, or less."]}, "run_times": {"relaxation_and_ground_state": ["The learned potential PET-MAD, first guess at the structure, which DFT may not use (52 atoms): 45 s on 4 vCPUs (AMD EPYC).", "r²SCAN+rVV10 single point, 4 runs (52 atoms): from 7 s (24 k-points, light settings) to 12 s (24 k-points, spin-polarised, light settings) on 16 vCPUs (AMD EPYC), summing to 41 s.", "r²SCAN+rVV10 relaxation, 5 runs (52 atoms): from 11 s (48 k-points, 2 steps) to 59 s (80 k-points, 14 steps) on 16 vCPUs (AMD EPYC), summing to 2.1 min.", "r²SCAN+rVV10 single point with band energies, 2 runs (52 atoms, 60 k-points): 11 s (bands at 15 k-points) and 26 s (bands at 154 k-points) on 16 vCPUs (AMD EPYC).", "Together these used 57 vCPU-minutes."]}}